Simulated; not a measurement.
{"formula": "V2O5", "space_group": "C2/m", "property": "effective masses", "method": {"name": "r²SCAN+rVV10 without spin–orbit coupling or phonons, as the bare bands' conductivity masses, averaged over each edge's carriers at 300 K", "program": "The DFT code and BoltzTraP2 26.3.1", "known_error": "In our tests against HSE06 with spin–orbit coupling, r²SCAN's mean masses were 8% off for the electrons of 12 semiconductors and 13% off for the holes of nine, which were mostly too light."}, "notes": ["A carrier's mass is the harmonic mean over directions.", "The distance to the next band is the least at one k-point, among the states within 0.1 eV of the edge.", "Coordinates of k are in the reciprocal axes of the conventional cell.", "The remaining notes are on the crystal's structure and ground state.", "The gap in r²SCAN+rVV10 is typically 20 to 30% too narrow, by our tests."], "caution": "The crystal's structure or ground state is in some doubt; see the notes after the results.", "structure": {"cell": {"a": 11.509, "b": 3.539, "c": 4.241, "beta": 90.38}, "sites": [["V", "4i", 0.1483, 0, 0.1091], ["O", "2a", 0, 0, 0], ["O", "4i", 0.1467, 0, 0.4811], ["O", "4i", 0.3186, 0, 0.9988]], "relaxed_in": "r²SCAN+rVV10", "starting_structure": "a calculated one from the Alexandria database"}, "values": {"electron_mass_mₑ": 2.5, "electron_masses_by_direction_mₑ": {"along b": 1.3, "at 14° from the normal to the bc plane": 3.6, "at 14° from c": 7.6}, "electron_density_of_states_mass_mₑ": 3.0, "effective_density_of_conduction_states_at_300_K_per_cm3": 1.3e+20, "conduction_bottom_at": "zone-boundary point k = (1, 0, 0)", "distance_to_the_next_conduction_band_eV": 1.32, "hole_mass_mₑ": 2.5, "hole_masses_by_direction_mₑ": {"at 14° from the normal to the ab plane": 0.96, "at 14° from a": 7.6, "along b": 34}, "hole_density_of_states_mass_mₑ": 6.0, "effective_density_of_valence_states_at_300_K_per_cm3": 3.7e+20, "valence_top_at": "zone-boundary point k = (1, 0, −0.5)", "distance_to_the_next_valence_band_eV": 0.1}, "ground_state": {"method": "r²SCAN+rVV10", "program": "dft", "energy_above_hull_meV_per_atom": 15, "magnetic_order": "none"}, "notes_on_the_results": {"notes": ["The remaining notes are on the crystal's structure and ground state.", "The crystal's relaxation moved far from the starting structure.", "The crystal's relaxation began in space group P-1 with 14 atoms in the primitive cell, and ended within 0.03 Å of the higher symmetry of space group C2/m.", "The crystal lies 15 meV per atom above another structure of this formula, one from our own calculations in space group P4/n."]}, "run_times": {"this_property": ["r²SCAN+rVV10 single point with band energies (7 atoms, 120 k-points, bands at 164 k-points): 8 s on 4 vCPUs (AMD EPYC).", "r²SCAN+rVV10 single point with band energies, 4 runs (7 atoms, 120 k-points): from 8 s (bands at 302 k-points) to 8 s (bands at 320 k-points) on 16 vCPUs (AMD EPYC), summing to 32 s.", "BoltzTraP2, band interpolation and Boltzmann transport (7 atoms, 4 bands, 685 irreducible k-points): 13 s on 4 vCPUs (AMD EPYC).", "Together these used 9.9 vCPU-minutes."]}}